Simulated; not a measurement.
{"formula": "HfFeCoSn", "space_group": "F-43m", "property": "plasma frequency and Fermi velocity", "method": {"name": "r²SCAN", "program": "The DFT code and BoltzTraP2 26.3.1", "known_error": "In our tests on 28 metals, its plasma frequencies missed the measured ones by 13% in the median and were mostly too high, most of all in the magnets Fe and FeSn, at 1.7 and 2.6 times the measured."}, "notes": ["BoltzTraP2 interpolated the bands from 1056 irreducible k-points. The sums over the Fermi surface are at 300 K, without spin–orbit coupling, averaged over magnetic domains. The plasma frequency is Drude's, unscreened. All electrons are taken to have one mean free path λ, which isn't calculated. Correlations that make electrons heavier are left out.", "These are the figures of the magnetic order that is given, and can change much with that order.", "The remaining notes are on the crystal's structure and ground state.", "r²SCAN puts the magnetic metals Cr, Fe and Co too low in energy beside many of their compounds, so one that has been made can seem unstable, most of all where that element is among its competing phases.", "r²SCAN can give a metal moments that are too large, or that the real one lacks, and can choose the wrong order."], "caution": "The crystal's structure or ground state is in some doubt; see the notes after the results.", "structure": {"cell": {"a": 6.246}, "sites": [["Hf", "4a", 0, 0, 0], ["Fe", "4c", 0.25, 0.25, 0.25], ["Co", "4d", 0.75, 0.75, 0.75], ["Sn", "4b", 0.5, 0.5, 0.5]], "relaxed_in": "r²SCAN", "starting_structure": "a calculated one from the Open Quantum Materials Database"}, "values": {"plasma_frequency_eV": 3.49, "rms_fermi_velocity_1e5_m_per_s": 4.78, "resistivity_times_mean_free_path_1e-16_ohm_m2": 20.3}, "ground_state": {"method": "r²SCAN", "program": "dft", "energy_above_hull_meV_per_atom": 76, "magnetic_order": "antiferromagnetic"}, "notes_on_the_results": {"notes": ["On their own k-mesh, these sums have 0.31 states per eV and atom at the Fermi level.", "The remaining notes are on the crystal's structure and ground state.", "In its magnetic order, a distortion strains the crystal by up to 2.1%, which is averaged out in the structure that is given."]}, "run_times": {"this_property": ["r²SCAN single point with band energies, 8 runs (8 atoms, 720 k-points, spin-polarised): from 26 s (bands at 72 k-points) to 89 s (bands at 320 k-points) on 16 vCPUs, summing to 6.0 min.", "BoltzTraP2, band interpolation and Boltzmann transport, 4 runs (8 atoms, 8 bands): from 4 s (72 irreducible k-points) to 10 s (1,056 irreducible k-points) on 4 vCPUs (Intel Xeon), summing to 22 s.", "Together these used 98 vCPU-minutes."]}}